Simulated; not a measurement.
{"molecule": "InH3(PH3)", "what": "The cross section and rate for the ionisation of trihydrido(phosphine)indium by electrons, with its polarisability, in the gas", "formula": "H6InP", "ligands": {"PH3": "phosphine"}, "about": "Each species is calculated as one molecule in vacuum, in its lowest form found. Molecules are chosen to fill series, and some have never been made.", "series": ["The ions of MH3(PH3), in the gas", "The ions of In(PH3)X3, in the gas", "The ions of InH3L (L neutral), in the gas", "The ions of InHₙ(PH3), in the gas"], "method": {"structure": "The lowest form found of the neutral, a singlet, from starts that the learned potential OrbMol-v2 proposed. It was relaxed in ωB97X-D3(BJ), in PySCF.", "cross_section": "The binary-encounter-Bethe (BEB) model of Kim and Rudd (Phys. Rev. A 50, 3954), a formula with no fitted constant, on the binding and kinetic energies of Hartree–Fock orbitals from PySCF 2.15.1. Those are in def2-TZVP. The level with the largest share (100%) of the orbital that ωB97X-D3(BJ)'s ion lacks is moved to ωB97M-V's vertical ionisation energy, as is any that lies above that, and the others keep Hartree–Fock's energies, which are often too deep. The rates depend strongly on those levels, so they're rougher than the peak. It's the total over all the ions that a collision gives, but leaves out excitation followed by autoionisation. Orbitals of like energies are listed together. Atoms beyond Ne have that basis uncontracted, and SBKJC core potentials, after Huo and Kim (Chem. Phys. Lett. 319, 576). Ionisation from those cores is left out.", "on_G₀W₀'s_levels": "The same sum, on ωB97X-D3(BJ)'s orbitals in that basis, with their binding energies from PySCF's G₀W₀ (density-fitted, by analytic continuation), and with no level moved. Each estimates a band of the photoelectron spectrum, without spin–orbit coupling, though beyond about 20 eV a real band often breaks up into satellites. Levels that DFT puts deeper than 40 eV only keep DFT's energies, and are marked so. A level's make-up is Löwdin's, in the free atoms' orbitals.", "dipole_and_polarisability": "ωB97M-V without its VV10 term, in PySCF, with all electrons in x2c-TZVPPall and diffuse functions. The polarisability is the electronic part alone, from the dipole in small static fields."}, "checks_against_measurements": ["On 13 measured peak cross sections of main-group molecules (etchants, CO2 and halides of Si, Ga, Ge and Sn), BEB on Hartree–Fock's levels is off by a mean of 1.54 Å² (20.6%), and it misses the limits that were set beforehand (20% in values, 50% in their differences, and 85% of those with the right sign). Its mean signed error is -9.8%, and its largest is 3.71 Å². Its differences between related molecules are 38% off, and 10 of the 11 that are clearly not zero have the right sign. On those 13, BEB on G₀W₀'s levels is off by 22.7%, and misses the limits too. On 7 more (alcohols, oxides of nitrogen and C2H2), which are too few to judge, the two are off by 12.5% and 20.6%, or 16.1% and 19.5% with a rough value for SiMe4.", "The rates, and the cross sections away from the peak, aren't checked.", "On 240 measured photoelectron bands up to 20 eV, of 50 small closed-shell molecules with no metal (matched in order), G₀W₀ is off by a mean of 0.24 eV (1.6%) and at most 1.0 eV, which passes the limit of 3% that was set beforehand. On 58 measured first bands of closed shells, many with heavy atoms, G₀W₀ is off by a mean of 0.15 eV (1.3%) and at most 0.5 eV, which passes the limit of 3% that was set beforehand. Radicals' aren't checked.", "On 16 measured polarisabilities (of hydrides, halides, three metallocenes and OsO4), ωB97M-V is off by a mean of 0.31 Å³ (3.6%), which passes the limit of 6% that was set beforehand, as do its trends. It had no case like this one, so this counts as unchecked."], "vertical_ionisation_energy_eV": {"ωB97M-V": 9.86, "PBE0-D3(BJ)": 9.59, "r²SCAN-D4": 9.5, "B2GP-PLYP-D3(BJ)": 9.7, "CCSD(T)": 9.81}, "Hartree–Fock_orbitals_[binding_eV,kinetic_eV,electrons]": [[10.4, 17.8, 4, "moved to the ionisation energy"], [11.4, 18.6, 2], [15.3, 13.8, 2], [15.8, 16.8, 4], [24.7, 12.2, 2], [27.0, 120.8, 10], [96.5, 89.6, 6], [143.7, 59.7, 2]], "BEB_cross_section_Å²": {"10 eV": 0.051, "12 eV": 0.883, "15 eV": 2.28, "20 eV": 4.72, "30 eV": 7.74, "50 eV": 9.95, "70 eV": 10.2, "100 eV": 9.66, "200 eV": 7.5, "500 eV": 4.41, "1000 eV": 2.69}, "its_peak": {"eV": 65, "Å²": 10.2}, "BEB_rate_coefficient_for_Maxwellian_electrons_m³_per_s": {"kT = 2 eV": {"value": 4.1e-16, "with_the_methods'_highest_and_lowest_ionisation_energies": [4.1e-16, 5e-16]}, "kT = 3 eV": {"value": 3e-15, "with_the_methods'_highest_and_lowest_ionisation_energies": [3e-15, 3.5e-15]}, "kT = 5 eV": {"value": 1.8e-14, "with_the_methods'_highest_and_lowest_ionisation_energies": [1.8e-14, 1.9e-14]}, "kT = 10 eV": {"value": 8.1e-14, "with_the_methods'_highest_and_lowest_ionisation_energies": [8.1e-14, 8.6e-14]}}, "on_G₀W₀'s_levels": {"G₀W₀_levels_[binding_eV,kinetic_eV,electrons,make-up]": [[10.0, 18.7, 4, "66% H 1s, 29% In 5p"], [11.1, 19.3, 2, "50% P 3p, 23% H 1s"], [14.5, 14.6, 2, "44% In 5s, 34% H 1s"], [15.1, 16.8, 4, "50% H 1s, 46% P 3p"], [22.2, 20.9, 2, "51% P 3s, 34% H 1s"], [23.5, 119.9, 8, "99% In 4d"], [23.8, 107.9, 2, "89% In 4d"], [84.3, 89.9, 6, "100% In 4p", "DFT's"], [127.5, 60.5, 2, "99% In 4s", "DFT's"]], "BEB_cross_section_Å²": {"10 eV": 0.0124, "12 eV": 0.854, "15 eV": 2.27, "20 eV": 4.89, "30 eV": 8.19, "50 eV": 10.5, "70 eV": 10.8, "100 eV": 10.2, "200 eV": 7.99, "500 eV": 4.71, "1000 eV": 2.88}, "its_peak": {"eV": 65, "Å²": 10.8}, "BEB_rate_coefficient_for_Maxwellian_electrons_m³_per_s": {"kT = 2 eV": 4e-16, "kT = 3 eV": 3e-15, "kT = 5 eV": 1.8e-14, "kT = 10 eV": 8.5e-14}, "agreement": "Its first level, at 9.96 eV, is within 1% of ωB97M-V's vertical ionisation energy without its spin–orbit shift. Its peak is 6% above that on Hartree–Fock's levels, and its rate at kT = 3 eV is within 1% of theirs."}, "in_ωB97M-V": {"dipole_moment_D": 3.81, "mean_polarisability_Å³": 10.9}, "atoms_in_ωB97X-D3(BJ)_Å": "In 0.000 0.000 0.000; H -1.250 -0.882 -0.803; H 0.031 1.722 -0.141; H 1.447 -0.827 0.456; P -1.152 -0.062 2.474; H -2.423 0.515 2.654; H -1.407 -1.306 3.080; H -0.494 0.557 3.552", "run_times": ["ωB97X-D3(BJ) relaxations of a neutral species, with its vibrations, and its single points in four functionals and with spin–orbit coupling, and its ions at that structure, its Hartree–Fock orbitals and its dipole in small fields, in PySCF (8 atoms): 227 s on 4 vCPUs (AMD EPYC).", "ωB97X-D3(BJ) single points of a neutral and its cation, with the neutral's Hartree–Fock orbitals and G0W0 levels, in PySCF (8 atoms): 40 s on 4 vCPUs (Intel Xeon)."]}